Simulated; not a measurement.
{"formula": "Nd4FeOS6", "space_group": "P6_3mc", "property": "magnetic ground state among collinear orders", "method": {"name": "r²SCAN", "program": "our DFT code", "known_error": "On insulators without a U in our tests, it told rightly whether a magnet has a net moment or is an antiferromagnet in 124 of 135, missed measured ordered moments by 0.4 μB on average, and gave an order to 9 of 22 that really have none. Its competing phases and elements may have used one too. Put on one zero, their energies agreed within 0.13 meV per atom in nine of ten, but about one magnetic run in fifty ended in another state."}, "notes": ["The moments are spins alone, and a site's is that within a sphere whose radius is about 0.4 of its atom's shortest bond.", "A label such as S1 counts that element's sites, in the structure's order.", "Nd is calculated as trivalent, with its 4f electrons held in the core, so their moment and levels are left out. Its PAW file is pslibrary's, regenerated with an added f projector that was set by agreement with VASP."], "caution": "Some of these results are doubtful; see the notes after them.", "structure": {"cell": {"a": 9.341, "c": 6.719}, "sites": [["Nd", "2b", "1/3", "2/3", 0], ["Nd", "6c", 0.1976, 0.8024, 0.4689], ["Fe", "2a", 0, 0, 0.292], ["O", "2b", "1/3", "2/3", 0.3448], ["S", "6c", 0.1215, 0.8785, 0.0727], ["S", "6c", 0.4691, 0.5309, 0.7478]], "relaxed_in": "r²SCAN", "starting_structure": "a calculated one from the Materials Project"}, "values": {"magnetic_order_without_4f_moments": "ferromagnetic", "kind_of_order_is_decided_in_this_method": false, "net_moment_without_4f_moments_μB_per_formula_unit": 4.0, "magnetisation_without_4f_moments_T": 0.18, "site_moments_without_4f_moments_μB": {"Fe": 3.4, "S1": 0.09}, "list_of_orders_from_another_structure_or_filling": [{"order": "spins opposed in half of the Fe–Fe pairs at 3.37 Å and 2/3 at 9.33 Å", "energy_meV_per_magnetic_atom": -60}, {"order": "spins opposed in all of the Fe–Fe pairs at 3.37 Å and 2/3 at 9.33 Å", "energy_meV_per_magnetic_atom": -44}, {"order": "parallel spins", "energy_meV_per_magnetic_atom": 0}, {"order": "spins opposed in none of the Fe–Fe pairs at 3.37 Å and 2/3 at 9.33 Å", "energy_meV_per_magnetic_atom": 0.0}]}, "measured": ["Measurements find no magnetic order, down to 2 K, by magnetisation measurements, on a single crystal (Lin et al., Journal of Solid State Chemistry, 2015). The calculation holds the 4f electrons of Nd in the core, and so leaves out their moments."], "ground_state": {"method": "r²SCAN", "program": "our DFT code", "energy_above_hull_meV_per_atom": 37}, "notes_on_the_results": {"notes": ["By their coarse meshes of k-points, the list's energies can be several meV off.", "The magnetic order is undecided, since an order that lay near or below parallel spins in rougher runs has no final run on this structure. The values are for the lowest that has one.", "This is the lowest state found from 11 collinear starts. The list's distances and energies, per Fe, are from rougher runs with fewer k-points, on the structure to which parallel spins first relaxed. With the two compared states relaxed and with the full k-points, the best other state lies 6.7 meV per Fe higher. The list leaves out further states, from +22 up. In the list, the states at 0 and 0.0 are metals.", "Parallel spins gain 87 meV per Fe on leaving the crystal's symmetry, under which the electrons share a degenerate level's orbitals equally. That comes from filling some of those orbitals rather than others, together with the distortion, and mostly from the filling if the atoms hardly move.", "A distortion to a lower symmetry strains the crystal by up to 0.8% and shifts atoms by up to 0.09 Å, which is averaged out in the structure that is given. Before that averaging, half of Fe has 6 S at 2.44 to 2.78 Å and half has 6 S at 2.43 to 2.86 Å.", "Another order, which lay level with parallel spins in the rougher runs, has no final run on this state's structure. So their lead may be smaller.", "The list is from before parallel spins gained 87 meV per Fe, so its differences hold much of that gain, and aren't couplings of the spins.", "Without a U, the gap in r²SCAN of a compound with moments on an open d shell can be several times too narrow."]}}